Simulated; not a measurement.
{"formula": "Cu3B7O13Cl", "space_group": "F-43c", "property": "lattice thermal conductivity", "of": {"temperature_K": 300}, "method": {"name": "harmonic phonons by finite displacements in r²SCAN", "program": "Our DFT code for the forces and phonopy 4.13 for the interpolation, with our own scripts for the force constants and sums", "known_error": "In our tests of r²SCAN, 11 of 136 crystals with a measured structure had an imaginary mode, and in 7 crystals whose lowest mode was at 20i to 73i cm⁻¹, VASP's lay within 9 cm⁻¹ of it."}, "notes": ["Its magnetic state has less symmetry than its space group, as has any distortion that comes with it, which can split modes, and where it makes two kinds of one named point, the softer is listed.", "The remaining notes are on the crystal's structure and ground state.", "r²SCAN can choose the wrong magnetic order, or give one to a crystal that really has none."], "caution": "Some of these results are doubtful; see the notes after them.", "structure": {"cell": {"a": 11.924}, "sites": [["Cu", "24c", 0, 0.25, 0.25], ["B", "24d", 0.25, 0, 0], ["B", "32e", 0.0812, 0.0812, 0.0812], ["O", "8a", 0, 0, 0], ["O", "96h", 0.0172, 0.0995, 0.1804], ["Cl", "8b", 0.25, 0.25, 0.25]], "relaxed_in": "r²SCAN", "starting_structure": "a calculated one from the Materials Cloud three-dimensional crystals database, as copied in the data set Massive Atomic Diversity"}, "values": {"conductivity_W_per_m_K": null}, "ground_state": {"method": "r²SCAN", "program": "our DFT code", "energy_above_hull_meV_per_atom": 0, "magnetic_order": "antiferromagnetic"}, "notes_on_the_results": {"notes": ["No conductivity was calculated, since the Boltzmann equation needs every phonon to be real.", "There are imaginary modes at 2 of the 4 wavevectors that were calculated. The lowest calculated mode is 44i cm⁻¹ at X. It has 70% of its kinetic energy on Cu and 28% on Cl, and moves the atoms mostly across the wavevector. Cl moves furthest. So the crystal would distort at 0 K, unless zero-point motion prevents it. Heat can make such a structure stable, which harmonic phonons can't show.", "The remaining notes are on the crystal's structure and ground state.", "Without a U, the gap in r²SCAN of a compound with moments on an open d shell can be several times too narrow."]}, "run_times": {"this_property": ["Our DFT code, r²SCAN single point, 219 runs (spin-polarised): from 27 s (48 atoms, 4×4×4 k-mesh) to 2.9 min (96 atoms, 32 k-points) on 16 vCPUs, summing to 6.0 h.", "Our DFT code, PBEsol+U single point, 2 runs (48 atoms, 3×3×3 k-mesh, spin-polarised): 32 to 35 s each on 4 vCPUs (AMD EPYC).", "Our DFT code, PBEsol+U search for the lowest filling of the orbitals (48 atoms, 2×2×2 k-mesh, spin-polarised, light settings): 77 s on 4 vCPUs (AMD EPYC).", "Our DFT code, PBEsol+U relaxation, 2 runs (48 atoms, spin-polarised): 26 s (3×3×3 k-mesh, 6 steps) and 43 s (5×5×5 k-mesh, 2 steps) on 16 vCPUs (AMD EPYC).", "Our DFT code, PBEsol+U single point with band energies, 2 runs (48 atoms, 5×5×5 k-mesh, spin-polarised): 53 s (bands at 26 k-points) and 79 s (bands at 43 k-points) on 16 vCPUs (AMD EPYC).", "Our DFT code, PBEsol+U DFPT permittivity and Born charges with their ground state (48 atoms, 4×4×4 k-mesh, further k-points of its own for the field's response, spin-polarised): 2.3 min on 16 vCPUs (AMD EPYC).", "phonopy, phonon spectrum and thermal properties from given force constants (48 atoms): 24 s on 4 vCPUs (AMD EPYC).", "phonopy, phonon density of states from given force constants (48 atoms): 9 s on 4 vCPUs (AMD EPYC).", "Together these used 98 vCPU-hours."]}}